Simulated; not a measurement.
{"formula": "Pr3ReO7", "space_group": "Cmcm", "property": "lattice thermal conductivity", "of": {"temperature_K": 300}, "method": {"name": "harmonic phonons by finite displacements in r²SCAN", "program": "Our DFT code for the forces and phonopy 4.13 for the interpolation, with our own scripts for the force constants and sums", "known_error": "In our tests of r²SCAN, 11 of 136 crystals with a measured structure had an imaginary mode, and in 7 crystals whose lowest mode was at 20i to 73i cm⁻¹, VASP's lay within 9 cm⁻¹ of it."}, "notes": ["Wavevectors q are in the reciprocal axes of the conventional cell.", "Our tests of these vibrations against measurement had no crystal with a partly filled 4f shell in the core.", "The values leave out spin–orbit coupling.", "The remaining notes are on the crystal's structure and ground state.", "Pr is calculated as trivalent, with its 4f electrons held in the core, so their moment and levels are left out. Its PAW file is pslibrary's, regenerated with an added f projector that was set by agreement with VASP.", "Pr's filled 4f level can really lie above the anions' bands, and narrow the gap greatly.", "The ground state's values with spin–orbit coupling are our DFT code's without it, plus the changes that VASP finds in r²SCAN, since our DFT code can't add it with our PAW files that hold 4f electrons in the core.", "The magnetic orders were compared without spin–orbit coupling, which is strong on Re, and can change which is lowest.", "r²SCAN can choose the wrong magnetic order, or give one to a crystal that really has none."], "caution": "Some of these results are doubtful; see the notes after them.", "structure": {"cell": {"a": 11.023, "b": 7.46, "c": 7.688}, "sites": [["Pr", "4a", 0, 0, 0], ["Pr", "8g", 0.2202, 0.3084, 0.25], ["Re", "4b", 0, 0.5, 0], ["O", "4c", 0, 0.4243, 0.25], ["O", "8g", 0.1307, 0.0259, 0.25], ["O", "16h", 0.1244, 0.3168, 0.5384]], "relaxed_in": "r²SCAN", "starting_structure": "a measured one from the Crystallography Open Database"}, "values": {"conductivity_W_per_m_K": null}, "ground_state": {"method": "r²SCAN", "program": "our DFT code", "energy_above_hull_meV_per_atom": 44, "magnetic_order_without_4f_moments": "antiferromagnetic"}, "notes_on_the_results": {"notes": ["No conductivity was calculated, since the Boltzmann equation needs every phonon to be real.", "There are imaginary modes at 6 of the 6 wavevectors that were calculated. The lowest calculated mode is 71i cm⁻¹ at the zone-boundary point q = (1, 0, 0). It has 84% of its kinetic energy on Pr and 15% on O, and moves the atoms mostly along b. Pr moves furthest. So the crystal would distort at 0 K, unless zero-point motion prevents it. Heat can make such a structure stable, which harmonic phonons can't show.", "The remaining notes are on the crystal's structure and ground state.", "Without a U, the gap in r²SCAN of a compound with moments on an open d shell can be several times too narrow."]}, "run_times": {"this_property": ["Our DFT code, r²SCAN single point, 91 runs (spin-polarised): from 47 s (22 atoms, 256 k-points) to 7.7 min (44 atoms, 128 k-points) on 16 vCPUs, summing to 5.2 h.", "Our DFT code, PBEsol+U single point, 4 runs (22 atoms, spin-polarised): from 10 s (16 k-points, light settings) to 37 s (36 k-points) on 4 vCPUs (AMD EPYC), summing to 82 s.", "Our DFT code, PBEsol+U single point (22 atoms, 128 k-points, spin-polarised): 21 s on 16 vCPUs (AMD EPYC).", "Our DFT code, PBEsol+U search for the lowest filling of the orbitals, 2 runs (22 atoms, 8 k-points, spin-polarised, light settings): 9 to 59 s each on 4 vCPUs (AMD EPYC).", "Our DFT code, PBEsol+U relaxation (22 atoms, 60 k-points, spin-polarised, 7 steps): 95 s on 16 vCPUs (AMD EPYC).", "Our DFT code, PBEsol+U single point with band energies, 2 runs (22 atoms, 128 k-points, spin-polarised): 21 s (bands at 10 k-points) and 34 s (bands at 114 k-points) on 16 vCPUs (AMD EPYC).", "Our DFT code, PBEsol+U DFPT permittivity and Born charges with their ground state (22 atoms, 128 k-points, 512-point k-mesh for the field's response in a reduced basis, spin-polarised): 6.4 min on 32 vCPUs (AMD EPYC).", "phonopy, phonon spectrum and thermal properties from given force constants (22 atoms): 10 s on 4 vCPUs (Intel Xeon).", "phonopy, phonon density of states from given force constants (22 atoms): 3 s on 4 vCPUs (Intel Xeon).", "Together these used 88 vCPU-hours."]}}